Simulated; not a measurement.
{"formula": "Ag3PtF7", "space_group": "Cm", "property": "electric field gradients and quadrupole couplings", "method": {"name": "r²SCAN", "program": "dft", "known_error": "In our tests on 74 crystals, 83 quadrupole couplings of various elements lay typically 10% from the measured ones, and within 25% four times in five, though small ones can be far off."}, "notes": ["The gradients are for atoms at rest. Vzz is the tensor's principal value of largest size. A site's number counts its element's sites in the structure's order.", "Spin–orbit coupling is left out, which can move the gradients at and beside Pt. In our tests it moved some heavy elements' by next to nothing, and Bi's in Bi₂Se₃ by over half.", "The remaining notes are on the crystal's structure and ground state.", "r²SCAN puts Cu's and Ag's filled d levels too high, so such a compound's gap is typically 1 to 2 eV too narrow, and can close."], "caution": "The crystal's structure or ground state is in some doubt; see the notes after the results.", "values": {"sites": {"Ag1": {"Vzz_1e21_V_per_m2": -5.46, "asymmetry": 0.39, "Vzz_axis": "along c (towards a neighbouring F)"}, "Ag2": {"Vzz_1e21_V_per_m2": 10.3, "asymmetry": 0.68, "Vzz_axis": "at 86° to its shortest bond (to F)"}, "Pt": {"Vzz_1e21_V_per_m2": null}, "F1": {"Vzz_1e21_V_per_m2": -8.36, "asymmetry": 0.68}, "F2": {"Vzz_1e21_V_per_m2": 19.3, "asymmetry": 0.12}, "F3": {"Vzz_1e21_V_per_m2": 19.7, "asymmetry": 0.14}, "F4": {"Vzz_1e21_V_per_m2": 18.6, "asymmetry": 0.31}, "F5": {"Vzz_1e21_V_per_m2": 21.9, "asymmetry": 0.02}}}, "structure": {"cell": {"a": 8.013, "b": 7.73, "c": 5.826, "beta": 118.15}, "sites": [["Ag", "2a", 0, 0, 0], ["Ag", "4b", 0.0078, 0.2309, 0.4014], ["Pt", "2a", 0.5022, 0, 0.9139], ["F", "2a", -0.0004, 0, 0.6179], ["F", "2a", 0.3703, 0, 0.1242], ["F", "2a", 0.6438, 0, 0.7187], ["F", "4b", 0.1605, 0.3144, 0.1427], ["F", "4b", 0.347, 0.1829, 0.6854]], "relaxed_in": "r²SCAN", "starting_structure": "a calculated one from the Alexandria database"}, "ground_state": {"method": "r²SCAN", "program": "dft", "energy_above_hull_meV_per_atom": 22, "magnetic_order": "none"}, "notes_on_the_results": {"notes": ["In 10²¹ V/m², Vzz comes out as −3.5 (asymmetry 0.62) at Pt. That isn't given as a value, since it's what is left of large parts that cancel, on which our codes have disagreed.", "By Löwdin's projections, Ag1's d orbitals hold 9.95 electrons, and dxy + dx²−y² − (dxz + dyz)/2 − dz² is +0.02, with z along the axis of Vzz; Ag2's d orbitals hold 9.89 electrons, and dxy + dx²−y² − (dxz + dyz)/2 − dz² is +0.03, with z along the axis of Vzz. These counts move charge from anions to cations, so they compare only between sites with like neighbours, and to about 0.03 electron. A positive imbalance makes Vzz more positive, but uneven p orbitals, which aren't counted, often outweigh it.", "The remaining notes are on the crystal's structure and ground state.", "The crystal's relaxation moved far from the starting structure."]}, "run_times": {"this_property": ["r²SCAN single point with electric field gradients (11 atoms, 245 k-points): 24 s on 4 vCPUs (AMD EPYC).", "r²SCAN single point (11 atoms, 245 k-points): 38 s on 4 vCPUs (AMD EPYC).", "Together these used 4.1 vCPU-minutes."]}}